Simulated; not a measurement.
{"formula": "BaMgS2", "space_group": "Pmmn", "property": "lattice thermal conductivity", "of": {"temperature_K": 300}, "method": {"name": "the phonons' Boltzmann equation with three-phonon, four-phonon and isotope scattering, and wave-like tunnelling between branches, on forces from r²SCAN+rVV10", "program": "The DFT code, phono3py 4.13 and FourPhonon 1.3, with our own scripts for the force constants", "known_error": "In our test of r²SCAN near 300 K on 44 crystals that are bonded in three dimensions, it lay typically 13% above single crystals' measured values and 50% above polycrystals', and one in ten was off by a factor of 2."}, "notes": ["The crystal is taken as perfectly ordered, and any mixing of its elements on one kind of site, as in a solid solution, would usually lower the conductivity, and greatly if their masses differ widely.", "The conductivity is a mean over directions, for the perfect lattice as it is at 0 K, whether or not that survives to this temperature.", "The force constants were fitted to the forces in 140 randomly displaced supercells, with Born charges found by perturbation theory with r²SCAN.", "The strongest bonds set the cubic forces' share, which says little of a loosely held atom.", "The carriers' medians are weighted by the heat that each mode carries, and that of the free path needn't be the product of the other two. These medians follow whichever modes still carry the heat, so more scattering can raise them.", "Branches are counted from the lowest at each wavevector.", "The phonons' mesh has 1,365 wavevectors, and a listed mode's share of the heat is that of all its equivalent wavevectors together. The modes nearest Γ also stand for the longer waves that the mesh misses, so their shares, and those of the lowest frequencies, depend on the mesh.", "Tunnelling between branches is in the conductivity, and is left out of the shares of the heat and of the medians.", "An element's sites are numbered in the order in which the structure lists them.", "Wavevectors q are in the reciprocal axes of the conventional cell.", "The remaining notes are on the crystal's structure and ground state.", "The gap in r²SCAN+rVV10 is typically 20 to 30% too narrow, by our tests."], "structure": {"origin_choice": 2, "cell": {"a": 4.22, "b": 5.037, "c": 9.474}, "sites": [["Ba", "2a", 0.25, 0.25, 0.1738], ["Mg", "2a", 0.25, 0.25, 0.5869], ["S", "2a", 0.25, 0.25, 0.8474], ["S", "2b", 0.25, 0.75, 0.5609]], "relaxed_in": "r²SCAN+rVV10", "starting_structure": "a calculated one from the Open Quantum Materials Database"}, "values": {"conductivity_W_per_m_K": 3.7, "conductivity_by_axis_W_per_m_K": {"a": 3.2, "b": 5.1, "c": 2.7}, "isotopically_pure_conductivity_W_per_m_K": 3.7, "conductivity_in_100_nm_grains_W_per_m_K": 2.5, "conductivity_by_axis_within_one_100_nm_grain_W_per_m_K": {"a": 2.4, "b": 3.6, "c": 1.3}, "frequency_below_which_heat_is_carried_in_100_nm_grains_cm-1": {"50%": 83, "90%": 272}, "percent_of_heat_by_the_lowest_three_branches_in_100_nm_grains": 42, "lattice_thermal_diffusivity_mm2_per_s": 2.4, "isochoric_heat_capacity_MJ_per_m3_K": 1.52, "heat_carriers": {"median_free_path_nm": 24, "median_speed_km_per_s": 2.5, "median_lifetime_ps": 9.4, "percent_of_heat_capacity_that_carries_half_the_heat": 1.1}, "frequency_below_which_heat_is_carried_cm-1": {"50%": 46, "90%": 235}, "percent_of_heat_by_frequency_cm-1": {"0 to 50": 51, "50 to 100": 19, "100 to 150": 7, "150 to 200": 8, "200 to 250": 6, "250 to 300": 5, "over 300": 4}, "percent_of_heat_by_branch": {"1": 26, "2": 20, "3": 16, "4": 3, "5": 5, "6": 2, "7 to 24": 29}, "modes_that_carry_the_most_heat": [{"branch": 2, "at": "q = (0, 0, 1/7)", "equivalent_wavevectors": 2, "frequency_cm-1": 14, "speed_km_per_s": 2.7, "lifetime_ps": 600, "percent_of_heat": 7.0}, {"branch": 1, "at": "q = (0, 1/13, 0)", "equivalent_wavevectors": 2, "frequency_cm-1": 14, "speed_km_per_s": 2.8, "lifetime_ps": 530, "percent_of_heat": 6.6}, {"branch": 3, "at": "q = (0, 1/13, 1/7)", "equivalent_wavevectors": 4, "frequency_cm-1": 36, "speed_km_per_s": 4.6, "lifetime_ps": 45, "percent_of_heat": 2.5}, {"branch": 3, "at": "q = (1/15, 0, 0)", "equivalent_wavevectors": 2, "frequency_cm-1": 23, "speed_km_per_s": 4.3, "lifetime_ps": 66, "percent_of_heat": 2.0}, {"branch": 1, "at": "q = (1/15, 1/13, 0)", "equivalent_wavevectors": 4, "frequency_cm-1": 18, "speed_km_per_s": 2.5, "lifetime_ps": 96, "percent_of_heat": 1.7}, {"branch": 3, "at": "q = (1/15, 0, 1/7)", "equivalent_wavevectors": 4, "frequency_cm-1": 33, "speed_km_per_s": 4.5, "lifetime_ps": 30, "percent_of_heat": 1.7}, {"branch": 3, "at": "q = (0, 0, 1/7)", "equivalent_wavevectors": 2, "frequency_cm-1": 27, "speed_km_per_s": 5.3, "lifetime_ps": 37, "percent_of_heat": 1.6}, {"branch": 1, "at": "q = (1/15, 1/13, 1/7)", "equivalent_wavevectors": 8, "frequency_cm-1": 22, "speed_km_per_s": 2.4, "lifetime_ps": 53, "percent_of_heat": 1.5}], "heat_capacity_weighted_anharmonic_linewidth_percent_of_frequency": 2.4, "cubic_forces_at_classical_thermal_displacements_percent_of_harmonic": 19, "four_phonon_percent_of_heat_carrying_phonons_scattering": 8, "tunnelling_percent_of_conductivity": 5}, "ground_state": {"method": "r²SCAN+rVV10", "program": "dft", "energy_above_hull_meV_per_atom": 18, "magnetic_order": "none"}, "notes_on_the_results": {"notes": ["The conductivity would be 8% higher without four-phonon scattering, and 1% lower in the relaxation-time approximation.", "Our own correction for the longest sound waves, which phono3py's mesh samples poorly, gives 13% of the conductivity.", "The grains' walls are taken to scatter every phonon. The conductivity in grains includes 0.17 W/(m K) of tunnelling, which was calculated again with the walls' scattering added to the modes' widths. The values by axis within one grain include tunnelling.", "Tunnelling isn't calculated again for the mean values without four-phonon scattering and with one isotope of each element, but is held at 0.17 W/(m K).", "By the fitted force constants, the lowest optical mode at Γ is 58 cm⁻¹, moving the atoms mostly along a, with 86% of its kinetic energy on Ba and 14% on S (14% on S1); and the lowest mode of the waves that double the cell, at q = (0, 0, 1/2), is 30 cm⁻¹, moving the atoms mostly along a, with 57% of its kinetic energy on Ba, 29% on S (19% on S2 and 11% on S1) and 13% on Mg. Under 40 cm⁻¹ the fit can be off by tens of cm⁻¹, and can hide a weak instability. A mode can be low because its atoms are heavy, so these shares needn't show which atom is held most loosely.", "A separate calculation of its harmonic spectrum, by frozen waves, found no imaginary mode at its own wavevectors."]}, "run_times": {"this_property": ["Drawing of randomly displaced supercells: 2 s on 4 vCPUs (AMD EPYC).", "r²SCAN+rVV10 single point, 116 runs: from 6 s (32 atoms, 12 k-points) to 19 s (40 atoms, 3×3×3 k-mesh) on 16 vCPUs (AMD EPYC), summing to 16 min.", "r²SCAN+rVV10 single point, 28 runs (24 atoms, 12 k-points): 13 to 15 s each on 4 vCPUs (AMD EPYC), summing to 6.5 min.", "r²SCAN DFPT permittivity and Born charges with their ground state (8 atoms, 80 k-points, further k-points of its own for the field's response): 13 s on 16 vCPUs (AMD EPYC).", "phono3py and FourPhonon, phonon Boltzmann transport with three-phonon scattering and randomly sampled four-phonon processes, after a fit of force constants to given forces (8 atoms, 1,365 three-phonon q-points): 4.8 min on 16 vCPUs (AMD EPYC).", "Together these used 6.2 vCPU-hours."]}}